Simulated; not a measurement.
{"formula": "C16H10N4", "space_group": "C2", "property": "effective masses", "method": {"name": "r²SCAN+rVV10 without spin–orbit coupling or phonons, as the bare bands' conductivity masses, averaged over each edge's carriers at 300 K", "program": "The DFT code and BoltzTraP2 26.3.1"}, "notes": ["A carrier's mass is the harmonic mean over directions.", "The distance to the next band is the least at one k-point, among the states within 0.1 eV of the edge.", "A density-of-states mass gives the effective density of states at 300 K, and can lie under the conductivity mass where a band isn't parabolic.", "Coordinates of k are in the reciprocal axes of the conventional cell.", "The remaining notes are on the crystal's structure and ground state.", "In a crystal of molecules, the gap in r²SCAN+rVV10 was typically 35 to 45% narrower than by G₀W₀ in our tests."], "values": {"electron_mass_mₑ": 6.2, "electron_masses_by_direction_mₑ": {"at 19° from the normal to the bc plane": 4.0, "along b": 5.9, "at 19° from c": 15}, "electron_density_of_states_mass_mₑ": 4.7, "effective_density_of_conduction_states_at_300_K_per_cm3": 2.6e+20, "conduction_bottom_at": "zone-boundary point k = (1, 0, 0)", "distance_to_the_next_conduction_band_eV": 0.6, "hole_mass_mₑ": 3.9, "hole_masses_by_direction_mₑ": {"at 8° from [10−1]": 3.2, "along b": 3.7, "at 23° from the normal to the ab plane": 5.2}, "hole_density_of_states_mass_mₑ": 3.1, "effective_density_of_valence_states_at_300_K_per_cm3": 1.4e+20, "valence_top_at": "zone-boundary point k = (1, 0, 0)", "distance_to_the_next_valence_band_eV": 0.05}, "structure": {"cell": {"a": 22.183, "b": 3.778, "c": 6.871, "beta": 105.51}, "sites": [["C", "4c", 0.0287, 0, 0.4635], ["C", "4c", 0.0746, 0.149, 0.214], ["C", "4c", 0.0874, 0.8805, 0.5857], ["C", "4c", 0.0974, 0.7232, 0.7783], ["C", "4c", 0.139, 0.9217, 0.5005], ["C", "4c", 0.1562, 0.6141, 0.8824], ["C", "4c", 0.1989, 0.8107, 0.6119], ["C", "4c", 0.2071, 0.6577, 0.798], ["H", "4c", 0.058, 0.6867, 0.8407], ["H", "4c", 0.0673, 0.2493, 0.0613], ["H", "4c", 0.1636, 0.4931, 0.0301], ["H", "4c", 0.2378, 0.8444, 0.5464], ["H", "4c", 0.2533, 0.5672, 0.8798], ["N", "4c", 0.0224, 0.1273, 0.2797], ["N", "4c", 0.1318, 0.0614, 0.3132]], "relaxed_in": "r²SCAN+rVV10", "starting_structure": "a measured one from the Crystallography Open Database"}, "ground_state": {"method": "r²SCAN+rVV10", "program": "dft", "energy_above_hull_meV_per_atom": 223, "magnetic_order": "none"}, "notes_on_the_results": {"notes": ["The remaining notes are on the crystal's structure and ground state.", "Its volume ends 6% smaller than in the measured structure from which it began. The calculation leaves out thermal and zero-point expansion."], "on_the_method": {"known_error": "We have no test on crystals of molecules or on bands as narrow as its electrons' and holes', whose masses depend strongly on the functional, and whose real carriers often hop as small polarons."}}, "run_times": {"this_property": ["r²SCAN+rVV10 single point with band energies, 4 runs (30 atoms, 36 k-points): from 10 s (bands at 59 k-points) to 24 s (bands at 320 k-points) on 16 vCPUs, summing to 72 s.", "BoltzTraP2, band interpolation and Boltzmann transport (30 atoms, 4 bands, 215 irreducible k-points): 4 s on 4 vCPUs (AMD EPYC).", "Together these used 19 vCPU-minutes."]}}